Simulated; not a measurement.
{"formula": "Sc8C3OSe3", "space_group": "R-3m", "property": "electric field gradients and quadrupole couplings", "method": {"name": "r²SCAN", "program": "dft", "known_error": "In our tests on 74 crystals, 83 quadrupole couplings of various elements lay typically 10% from the measured ones, and within 25% four times in five, though small ones can be far off."}, "notes": ["The gradients are for atoms at rest. Vzz is the tensor's principal value of largest size. A coupling is the size of eQVzz/h, for the isotope's tabulated quadrupole moment Q (Stone, IAEA, INDC(NDS)-0833, 2021). A site's number counts its element's sites in the structure's order."], "caution": "Some of these results are doubtful; see the notes after them.", "values": {"sites": {"Sc1": {"Vzz_1e21_V_per_m2": 0.53, "asymmetry": 0.0, "Vzz_axis": "along c", "isotope": "45Sc", "quadrupole_coupling_size_MHz": 2.83, "highest_NQR_line_MHz": 0.607}, "Sc2": {"Vzz_1e21_V_per_m2": 4.9, "asymmetry": 0.17, "Vzz_axis": "towards a neighbouring O", "isotope": "45Sc", "quadrupole_coupling_size_MHz": 26.1, "highest_NQR_line_MHz": 5.57}, "C": {"Vzz_1e21_V_per_m2": -0.3, "asymmetry": 0.71}, "O": {"Vzz_1e21_V_per_m2": -0.77, "asymmetry": 0.0, "isotope": "17O", "quadrupole_coupling_size_MHz": 0.474, "highest_NQR_line_MHz": 0.142}, "Se": {"Vzz_1e21_V_per_m2": -6.48, "asymmetry": 0.56}}}, "structure": {"cell": {"a": 6.89, "c": 18.128}, "sites": [["Sc", "6c", 0, 0, 0.2325], ["Sc", "18h", 0.1616, 0.8384, 0.0997], ["C", "9d", 0.5, 0, 0.5], ["O", "3b", 0, 0, 0.5], ["Se", "9e", 0.5, 0, 0]], "relaxed_in": "r²SCAN", "starting_structure": "a calculated one from the Alexandria database"}, "ground_state": {"method": "r²SCAN", "program": "dft", "energy_above_hull_meV_per_atom": 50, "magnetic_order": "none"}, "notes_on_the_results": {"notes": ["At C, O and Se, a coarser mesh of k-points may change the gradient by up to a quarter, or by 0.04 × 10²¹ V/m² where it is small."]}, "run_times": {"this_property": ["r²SCAN single point with electric field gradients (15 atoms, 9×9×9 k-mesh): 14 s on 16 vCPUs (AMD EPYC).", "r²SCAN single point with electric field gradients (15 atoms, 7×7×7 k-mesh): 24 s on 4 vCPUs (AMD EPYC).", "Together these used 5.3 vCPU-minutes."]}}